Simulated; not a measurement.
{"material": "amorphous SiO₂/largely crystalline HfO₂ with an oxide layer of La, at 3.6×10¹⁴ cations/cm²", "family": "thinner and thicker dipole layers between amorphous silica and largely crystalline hafnia", "design": {"dopant": "La", "codopant": null, "share": 50, "cations": 4}, "added_cations_1e14_per_cm2": {"La": 3.63}, "method": "Learned potentials made this structure. NEP89 quenched the two films, and PET-MAD relaxed them, and then, with every mass set to 25 u, melted the middle of the stack at 5000 K, held it at 3200 K for 4.5 ps, cooled it to 1400 K in 9 ps and then to 100 K, and relaxed it. r²SCAN at 500 eV (PAW, Γ point, dipole correction) then relaxed it for up to 12 steps, towards 0.12 eV/Å. Atoms tagged 0 stayed where the potentials put them, and those tagged 2 moved as one body. The undoped stacks' and crystalline oxides' values were calculated beforehand in the DFT code, with the same PAW files. A threshold shift is the vacuum step of a blank, which is the same stack with a layer of HfO₂, less this stack's. The blank's layer has as many cations as this one. What HSE06 adds to the blank is taken from a blank with eight. No cell was tested for whether bonds still join the silica to the hafnia.", "check_against_measurements": "At this dose the method failed its check. With La, Al and Y, mean shifts from the blank were 0.165 V off, where predicting no shift gives 0.166, though the three came out in the measured order. From the stack with no layer, which wasn't the check's zero, they were 0.05 V off. The measured values were interpolated or scaled from other doses, and the other elements and quantities are unchecked at this one. Measured with La alone, in other stacks: −55 mV for each 10¹⁴/cm² (Suarez-Segovia et al., IEEE Electron Device Letters), and −0.35 V from a cap of unknown dose (Sato et al., VLSI Symposium 2008).", "limits": "There is no silicon channel, gate metal or fixed charge, and the layer was put at the interface by hand. The potentials have no explicit long-range electrostatics. PET-MAD's energies favour large dipoles more than r²SCAN's do, so it probably exaggerates differences between layers. The slab's free faces can set its gap. The melt's height is fixed by an assumed volume for each oxide, which the added thickness mostly repeats.", "note": "This is one small glass. Its step scatters from glass to glass by 0.6 to 1.2 V, depending on the layer, so only the mean of many is a prediction. A state's shares are as the DFT code divides it among the atoms, and another division would give other shares.", "zero_of_the_shifts": "The blank only adds HfO₂ to HfO₂, which should shift nothing, yet its vacuum step lies 0.21 ± 0.05 V from that of the stack with no layer, for an unknown cause. So the zero of these shifts is unsure by about that much, and those from the blank were mostly more negative than the measured ones.", "threshold_shift_of_all_cells_V": {"mean": -0.358, "standard_error": 0.069, "cells": 128, "mean_from_the_stack_with_no_layer": -0.145}, "r2SCAN": {"vacuum_step_hafnia_less_silica_eV": -1.381, "slab_gap_eV": 4.17, "highest_filled_state_shares": {"Si": 0.02, "O": 0.91, "Hf": 0.01, "La": 0.06}, "lowest_empty_state_shares": {"Si": 0.0, "O": 0.39, "Hf": 0.61, "La": 0.0}, "threshold_shift_V": 0.121, "largest_force_left_eV_per_angstrom": 0.439, "dopants": {"La": {"effective_coordination_number": 4.46, "oxygen_bond_angstrom": 2.366, "share_of_its_oxygens_on_Si": 0.61, "share_of_its_oxygens_on_Hf": 0.56}}, "Si_O_Si_bridges": 41, "oxygens_on_one_Si": 15, "O_O_bonds": 0}, "structure_from_the_learned_potentials": {"cell_angstrom": [10.5, 10.5, 28.0], "elements": "Si O Si O O O O O O Si O O O O Si Si O Si O Si O O O O Si O Si Si O O Si O O Si Si Si O O O Si O Si O O O Si Si Si Si O O O O O O O O O O O Si Si O O Si O O Si O O O O O O O Hf Hf O O Hf O O O Hf O O Hf O Hf O O Hf O Hf O O Hf Hf O O Hf O O Hf O O O O Hf Hf Hf O O O O O Hf O Hf O O O O O O O O Hf Hf O O O Hf Hf Hf O O O O O O Hf Hf O La O La O O La La O O O", "tags": "0001010000110101000111100111100111110110010100100001100100011101111000111121211111212121212121111122121121212222111221222221121112212212122212221111111111", "positions_angstrom": [[9.522, 5.212, 6.426], [1.116, 10.161, 7.637], [8.882, 2.516, 6.42], [5.675, 0.355, 12.796], [2.77, 6.05, 5.594], [10.262, 2.404, 16.892], [8.828, 3.955, 5.643], [6.67, 3.954, 8.992], [2.35, 8.626, 5.712], [1.227, 9.735, 6.047], [1.662, 6.967, 12.608], [8.956, 5.872, 12.6], [7.623, 1.512, 6.152], [4.155, 8.342, 10.022], [9.323, 7.994, 6.366], [3.348, 4.451, 9.188], [2.025, 3.406, 5.332], [4.542, 7.228, 8.877], [2.175, 1.933, 7.382], [2.058, 8.422, 13.0], [9.141, 1.311, 10.24], [1.011, 1.835, 9.641], [2.425, 9.454, 11.727], [5.944, 7.46, 8.058], [6.15, 8.318, 6.678], [10.343, 0.772, 12.666], [8.67, 6.018, 11.02], [10.38, 7.983, 9.419], [2.813, 0.068, 9.38], [8.635, 5.38, 7.794], [1.447, 2.0, 5.925], [7.256, 10.247, 10.85], [6.015, 2.133, 10.856], [6.713, 1.036, 11.803], [9.503, 1.785, 11.762], [1.559, 2.754, 10.868], [1.71, 0.561, 5.204], [4.208, 3.115, 9.383], [4.256, 5.763, 9.524], [3.375, 7.465, 6.162], [9.518, 6.581, 5.584], [8.478, 5.144, 17.696], [7.717, 8.217, 6.258], [2.078, 4.202, 10.219], [3.365, 7.484, 7.788], [2.111, 4.739, 6.308], [2.715, 9.14, 10.141], [8.258, 4.146, 8.769], [6.875, 0.624, 7.319], [3.033, 4.495, 7.603], [9.944, 7.774, 7.872], [6.725, 9.021, 17.095], [0.071, 3.069, 11.606], [5.924, 9.937, 6.771], [8.842, 2.826, 8.017], [9.552, 9.254, 9.992], [4.935, 7.755, 5.707], [0.576, 4.932, 6.806], [10.242, 9.147, 5.678], [1.466, 8.247, 9.619], [8.485, 10.417, 9.758], [5.744, 2.692, 9.386], [5.98, 1.523, 8.311], [9.996, 6.716, 10.316], [9.16, 2.812, 15.708], [8.724, 4.539, 10.263], [7.345, 6.918, 10.876], [1.67, 0.915, 8.534], [10.326, 1.927, 6.048], [8.086, 10.448, 8.164], [2.57, 2.119, 11.911], [10.227, 3.549, 14.752], [8.75, 8.68, 18.55], [1.283, 8.679, 18.334], [1.566, 4.65, 22.791], [1.62, 10.394, 17.292], [8.571, 6.095, 21.261], [10.203, 10.014, 16.482], [7.103, 6.008, 17.288], [10.37, 7.28, 18.655], [4.905, 10.22, 15.45], [3.27, 9.119, 17.021], [6.814, 2.259, 20.785], [0.006, 2.681, 18.811], [1.56, 2.206, 22.729], [2.272, 4.207, 14.421], [3.315, 3.502, 22.368], [1.653, 6.336, 19.157], [6.816, 3.509, 22.372], [1.113, 0.949, 18.982], [5.069, 9.9, 22.788], [3.66, 2.796, 18.538], [10.313, 7.502, 20.77], [4.488, 8.264, 15.403], [8.644, 1.08, 19.014], [8.496, 6.24, 19.194], [8.388, 10.27, 17.388], [9.929, 10.327, 14.365], [6.819, 10.229, 20.975], [8.572, 9.907, 22.786], [6.936, 2.451, 18.705], [3.319, 4.973, 20.976], [4.988, 8.888, 18.868], [3.344, 7.565, 18.563], [10.316, 10.228, 20.964], [5.475, 3.733, 18.309], [3.314, 2.252, 20.78], [8.63, 3.787, 18.737], [5.069, 0.843, 21.266], [10.319, 8.756, 22.354], [1.567, 0.84, 21.253], [10.308, 2.256, 20.774], [1.118, 9.252, 14.015], [8.543, 9.122, 13.892], [3.609, 3.435, 16.597], [8.567, 2.214, 22.737], [5.069, 6.091, 21.264], [1.82, 1.208, 15.434], [3.32, 8.754, 22.358], [6.829, 7.507, 20.779], [3.323, 7.5, 20.775], [3.321, 10.225, 20.967], [5.063, 4.652, 22.796], [5.803, 7.032, 14.618], [3.944, 6.734, 16.739], [1.569, 7.459, 22.723], [5.194, 1.28, 19.191], [1.691, 3.152, 15.897], [6.739, 7.582, 18.639], [8.579, 7.463, 22.736], [6.818, 4.979, 20.982], [9.91, 5.81, 17.252], [8.567, 0.847, 21.259], [1.568, 6.086, 21.257], [5.05, 10.417, 17.509], [5.062, 2.209, 22.742], [6.767, 1.123, 17.223], [5.074, 7.46, 22.734], [8.568, 4.657, 22.793], [10.318, 4.973, 20.972], [5.047, 6.405, 19.157], [6.824, 8.757, 22.364], [10.314, 3.503, 22.364], [1.57, 9.9, 22.778], [0.585, 5.052, 13.076], [1.715, 3.522, 18.302], [5.304, 4.991, 16.138], [3.522, 8.558, 13.74], [3.317, 1.066, 17.638], [6.946, 8.105, 12.769], [3.425, 0.694, 13.512], [8.067, 3.865, 16.366], [8.687, 1.325, 15.269], [8.005, 1.864, 12.429]]}, "structure_after_r2SCAN": {"cell_angstrom": [10.5, 10.5, 28.0], "elements": "Si O Si O O O O O O Si O O O O Si Si O Si O Si O O O O Si O Si Si O O Si O O Si Si Si O O O Si O Si O O O Si Si Si Si O O O O O O O O O O O Si Si O O Si O O Si O O O O O O O Hf Hf O O Hf O O O Hf O O Hf O Hf O O Hf O Hf O O Hf Hf O O Hf O O Hf O O O O Hf Hf Hf O O O O O Hf O Hf O O O O O O O O Hf Hf O O O Hf Hf Hf O O O O O O Hf Hf O La O La O O La La O O O", "tags": "0001010000110101000111100111100111110110010100100001100100011101111000111121211111212121212121111122121121212222111221222221121112212212122212221111111111", "positions_angstrom": [[9.522, 5.212, 6.426], [1.116, 10.161, 7.637], [8.882, 2.516, 6.42], [5.727, 0.725, 12.922], [2.77, 6.05, 5.594], [10.875, 2.521, 16.916], [8.828, 3.955, 5.643], [6.67, 3.954, 8.992], [2.35, 8.626, 5.712], [1.227, 9.735, 6.047], [1.426, 7.288, 12.853], [9.41, 5.714, 12.604], [7.623, 1.512, 6.152], [4.172, 8.357, 9.984], [9.323, 7.994, 6.366], [3.365, 4.461, 9.175], [2.025, 3.406, 5.332], [4.542, 7.228, 8.877], [2.175, 1.933, 7.382], [2.337, 8.537, 13.092], [9.241, 1.248, 10.208], [1.046, 1.871, 9.629], [2.658, 9.485, 11.758], [5.944, 7.46, 8.058], [6.15, 8.318, 6.678], [10.466, 0.678, 12.549], [8.955, 5.877, 11.041], [10.398, 7.978, 9.419], [2.834, 0.108, 9.385], [8.635, 5.38, 7.794], [1.447, 2.0, 5.925], [7.251, 10.34, 10.875], [6.088, 2.223, 10.859], [6.794, 1.138, 11.822], [9.604, 1.744, 11.724], [1.548, 2.82, 10.824], [1.71, 0.561, 5.204], [4.206, 3.116, 9.389], [4.272, 5.765, 9.53], [3.375, 7.465, 6.162], [9.518, 6.581, 5.584], [9.154, 5.087, 17.786], [7.717, 8.217, 6.258], [2.069, 4.274, 10.19], [3.365, 7.484, 7.788], [2.111, 4.739, 6.308], [2.768, 9.181, 10.151], [8.258, 4.146, 8.769], [6.875, 0.624, 7.319], [3.033, 4.495, 7.603], [9.944, 7.774, 7.872], [7.569, 8.919, 17.297], [0.109, 3.075, 11.619], [5.924, 9.937, 6.771], [8.842, 2.826, 8.017], [9.458, 9.154, 10.018], [4.935, 7.755, 5.707], [0.576, 4.932, 6.806], [10.242, 9.147, 5.678], [1.462, 8.352, 9.673], [8.47, 10.396, 9.772], [5.749, 2.697, 9.38], [5.98, 1.523, 8.311], [10.183, 6.616, 10.235], [9.829, 2.985, 15.713], [8.817, 4.451, 10.243], [7.646, 6.803, 11.111], [1.67, 0.915, 8.534], [10.326, 1.927, 6.048], [8.086, 10.448, 8.164], [2.599, 2.353, 11.919], [10.9, 3.832, 14.857], [9.536, 8.596, 18.774], [1.922, 8.616, 18.317], [2.298, 4.552, 22.862], [2.331, 10.352, 17.286], [9.303, 5.997, 21.332], [10.852, 10.171, 16.532], [7.796, 5.981, 17.377], [11.104, 7.196, 18.733], [5.744, 9.696, 15.449], [3.88, 8.981, 16.984], [7.546, 2.161, 20.856], [0.673, 2.591, 18.861], [2.291, 2.108, 22.799], [2.932, 4.364, 14.489], [4.046, 3.404, 22.438], [2.372, 6.261, 19.236], [7.548, 3.411, 22.442], [1.859, 0.88, 18.982], [5.801, 9.802, 22.859], [4.349, 2.594, 18.558], [11.044, 7.404, 20.841], [4.817, 7.985, 15.337], [9.386, 1.019, 19.137], [9.209, 6.136, 19.269], [9.159, 10.13, 17.615], [10.408, 10.487, 14.423], [7.551, 10.131, 21.045], [9.303, 9.809, 22.856], [7.604, 2.306, 18.78], [4.051, 4.875, 21.047], [5.643, 8.769, 18.84], [4.021, 7.455, 18.59], [11.047, 10.13, 21.035], [6.145, 3.572, 18.386], [4.045, 2.154, 20.851], [9.274, 3.691, 18.781], [5.801, 0.746, 21.336], [11.05, 8.658, 22.425], [2.298, 0.742, 21.324], [11.039, 2.158, 20.845], [1.799, 9.698, 14.111], [9.169, 9.085, 14.311], [4.264, 3.377, 16.674], [9.299, 2.116, 22.808], [5.801, 5.993, 21.335], [2.451, 1.427, 15.53], [4.052, 8.656, 22.429], [7.561, 7.409, 20.85], [4.054, 7.402, 20.846], [4.052, 10.127, 21.038], [5.795, 4.554, 22.867], [6.256, 6.742, 14.729], [4.492, 6.54, 16.833], [2.3, 7.361, 22.794], [5.911, 1.118, 19.24], [2.318, 3.353, 16.017], [7.432, 7.474, 18.746], [9.31, 7.365, 22.807], [7.55, 4.882, 21.053], [10.61, 5.72, 17.339], [9.298, 0.75, 21.33], [2.3, 5.988, 21.328], [5.83, 10.192, 17.411], [5.793, 2.111, 22.812], [7.544, 0.987, 17.27], [5.806, 7.362, 22.805], [9.3, 4.559, 22.863], [11.049, 4.876, 21.042], [5.757, 6.31, 19.222], [7.556, 8.659, 22.435], [11.046, 3.405, 22.434], [2.301, 9.802, 22.849], [1.243, 5.039, 13.042], [2.404, 3.421, 18.393], [5.996, 4.851, 16.238], [3.809, 8.19, 13.682], [4.112, 0.906, 17.554], [7.838, 7.589, 13.247], [3.526, 0.922, 13.419], [8.695, 3.947, 16.409], [9.35, 1.616, 15.047], [8.132, 1.912, 12.399]]}, "run_times": ["melt and quench of 2 cells with the learned potential PET-MAD, 64 runs (154 atoms): 1,943 to 4,357 s each on 4 vCPUs (AMD EPYC, Intel Xeon).", "r²SCAN relaxation, 128 runs (154 atoms): 103 to 865 s each on 16 vCPUs (AMD EPYC, Intel Xeon).", "HSE06 single point, 4 runs (154 atoms): 361 to 417 s each on 16 vCPUs (AMD EPYC)."]}